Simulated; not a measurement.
{"formula": "ScTiN2", "space_group": "P4/mmm", "property": "orbital make-up of the electronic states", "method": {"name": "r²SCAN, with Löwdin's projections of the states", "program": "our DFT code", "known_error": "In our tests on 61 crystals, our DFT code and VASP agreed within 0.05 eV on a centre and 1 point on a share nine times in ten, but another choice of orbitals often changes a share by 10 to 60% of itself, and typically moves a centre by 0.1 eV, or by 0.3 for an early metal's d and 0.7 for a metal's p."}, "notes": ["Our DFT code projects the states on free atoms' orbitals, made orthogonal by Löwdin's method, and our own script averages over energy, so counts and shares are approximate.", "A shell's centre is the mean energy of the middle 80% of its filled states, over all its element's atoms, and its marks are the means around their 10% and 90% points. Its count includes its share of the bonds, so a formally empty shell has one too.", "What a shell has below the lowest energy that is counted, as in the 2s bands of N, O and F, is left out, so its count can be short.", "Energies are from the Fermi level, and states are counted down to −12 eV. A shell may have gaps between its marks, so its centre is a mean and needn't be a level. Weight in a distant band can pull a mark far out, and the centre too.", "Densities of states are of both spins, and are converged to about 5%, except beside narrow peaks and in dips. Those at the Fermi level are averaged over about 0.1 eV, so beside a steep edge they take in its tail.", "The rest of the states lies in shells that aren't named, such as most elements' outer s, or in no orbital, as between the atoms. Most metals' empty p shells aren't projected on, so their neighbours' counts and shares take in part of that weight.", "The d shell of Sc is wide enough to take in part of the neighbours' states, so its weight in the filled states and at the Fermi level can be too high."], "structure": {"cell": {"a": 3.084, "c": 4.347}, "sites": [["Sc", "1a", 0, 0, 0], ["Ti", "1d", 0.5, 0.5, 0.5], ["N", "1b", 0, 0, 0.5], ["N", "1c", 0.5, 0.5, 0]], "relaxed_in": "r²SCAN", "starting_structure": "a calculated one from the Open Quantum Materials Database"}, "values": {"filled_shells": {"Sc 3d": {"electrons_per_atom": 1.5, "centre_eV": -4.36, "lower_mark_eV": -6.2, "upper_mark_eV": -1.8}, "Ti 3d": {"electrons_per_atom": 2.4, "centre_eV": -3.78, "lower_mark_eV": -6.0, "upper_mark_eV": -0.4}, "N 2p": {"electrons_per_atom": 4.2, "centre_eV": -4.63, "lower_mark_eV": -6.2, "upper_mark_eV": -3.1}}, "states_at_the_fermi_level_per_eV_per_atom": 0.28, "mean_states_per_eV_per_atom_in_ranges_from_the_fermi_level": {"−1.5 to 0 eV": 0.15, "−0.3 to 0 eV": 0.24, "0 to 0.3 eV": 0.33, "0 to 1.5 eV": 0.6}, "shares_at_the_fermi_level_percent": {"Ti 3d": 68, "N 2p": 15, "Sc 3d": 15, "the rest": 2}, "states_at_the_fermi_level_per_eV_per_atom_of_its_element": {"Sc 3d": 0.17, "Ti 3d": 0.76, "N 2p": 0.085}}, "ground_state": {"method": "r²SCAN", "program": "our DFT code", "energy_above_hull_meV_per_atom": 37, "magnetic_order": "none"}, "notes_on_the_results": {"notes": ["Within 1.5 eV of the Fermi level the density of states, per eV and atom and averaged over about 0.1 eV, is highest (1.01) at +1.40 eV. Within 1.5 eV of the Fermi level it is lowest (0.064) at the lower end of that range.", "The remaining notes are on the crystal's structure and ground state.", "The crystal lies 37 meV per atom above another structure of this formula, one from Alexandria in space group R-3m."]}, "run_times": {"this_property": ["Our DFT code, r²SCAN single point with density of states (4 atoms, 1,152 k-points, 6,615-point k-mesh for the density of states): 11 s on 4 vCPUs (AMD EPYC)."]}}